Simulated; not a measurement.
{"material": "KNb4O6", "space_group": "P4/mmm (123)", "method": "Plane-wave PAW DFT in our DFT code, on a perfect, fully ordered crystal, which may really be disordered, or stable only at another pressure or temperature. The main method, r²SCAN, relaxed it at 0 K within its space group, and searched its primitive cell for a lower electronic or magnetic state. Its Fermi surface is in r²SCAN, PBEsol, LAK (the meta-GGA of Lebeda, Aschebrock and Kümmel), HSE06 and r²SCAN with spin–orbit coupling, all from that structure and any moments, with no further search. Spin–orbit coupling is left out unless it's named. The interpolated bands were cut into sheets at a row of energies, for a thermal mean at 295 K, and Chambers's formula was summed over the electrons' semiclassical orbits on them, without magnetic breakdown. Except in any section on phonons, the scattering isn't calculated. Every state is assumed to have either the same mean free path λ or the same relaxation time, whose size then cancels from the weak-field Hall coefficient.", "definitions": "The Hall tensor R is that of E = (R B) × J, and is negative for electrons. Its mean is a third of its trace. The Hall density is 1/|eR|, from that mean, and counts the carriers only for a single round pocket. ρλ is the resistivity times an equal path, and its mean is that of the mean conductivity. The Hall mobility is the size of the mean R over the mean resistivity, so in an anisotropic metal it mixes directions. It's left out where the anisotropy is extreme, or puts it above the mobility for every choice of axes. The ballistic conductance is per area of the named plane. x lies along a, y in the plane of a and b, and z at right angles to both.", "tests": "Our tests, as shares of a Hall tensor's largest component (or of 0.5e-10 m³/C, if that is more), for assumed scattering: in the main method, finer meshes and sheets moved about 4,000 metals' tensors at 0 K by a median 0.3%, about one in 100 by over 10%, and the worst by 56%. Our own sum over the triangles stands in for the orbits where the usual sheets failed, where ρλ differs over tenfold between directions, or where the tensors at 0 and 295 K lie very far apart. In PBEsol, VASP with BoltzTraP2 repeated 131 cells of up to 8 atoms within a median 2.5% for equal paths and 5% for equal times, though a tenth were over about 20% off, and the worst 73%. The finer settings moved the mean transverse magnetoresistance at 100 T nm by a median 0.3% of itself and up to 20%, where it's over 0.001%. HSE06's k-mesh is twice as coarse as the others', and neither it nor the phonons' meshes were tested.", "lab_check": "Our Hall coefficients missed their lab check, which was fixed beforehand for equal paths. In 15 nonmagnetic compounds at room temperature, two of them silicides and none an aluminide, the main method's differed from the measured ones by a median 59%, with one sign wrong, and 5 of 14 elements' signs were wrong too. For equal times the compounds' differed by 57%, with no sign wrong. With the phonons' own scattering they differed by 39%, with no sign wrong, in the 14 that gave a value. Most of the measurements are of films or were read off figures, and three doubtful ones were left out. Other studies of three of our worst misses, which we looked for only afterwards, differ from those used by up to tenfold and lie nearer to ours, so these figures may overstate our errors up to twofold.", "with_the_phonons'_scattering": "Its phonons weren't calculated, so its stability is unchecked too.", "Hall_coefficient_at_295_K_for_assumed_scattering_1e-10_m3_C": {"r²SCAN": {"equal_mean_free_paths": {"field along a": 1.49, "field along c": 2.34, "mean": 1.77}, "equal_relaxation_times": {"field along a": 1.16, "field along c": 2.98, "mean": 1.77}}, "PBEsol": {"equal_mean_free_paths": {"field along a": 1.53, "field along c": 2.05, "mean": 1.7}, "equal_relaxation_times": {"field along a": 1.19, "field along c": 1.2, "mean": 1.19}}, "LAK": {"equal_mean_free_paths": {"field along a": 1.14, "field along c": 2.42, "mean": 1.56}, "equal_relaxation_times": {"field along a": 1.03, "field along c": 4.05, "mean": 2.04}}, "HSE06": {"equal_mean_free_paths": {"field along a": 0.859, "field along c": 6.2, "mean": 2.64}, "equal_relaxation_times": {"field along a": 0.742, "field along c": 5.67, "mean": 2.39}}, "r²SCAN with spin–orbit coupling": {"equal_mean_free_paths": {"field along a": 1.65, "field along c": 2.37, "mean": 1.89}, "equal_relaxation_times": {"field along a": 1.4, "field along c": 3.11, "mean": 1.97}}}, "its_mean_for_equal_paths": {"sign": "All 5 methods with a value have it positive, though they share that assumption.", "range_across_methods_1e-10_m3_C": 1.08, "as_percent_of_their_mean_size": 56.0}, "from_that_mean": {"r²SCAN": {"sign": "as of holes", "Hall_density_1e22_per_cm3": 3.52, "Hall_density_per_atom": 0.454, "Hall_mobility_for_each_nm_of_path_cm2_V_s": 0.889}, "PBEsol": {"sign": "as of holes", "Hall_density_1e22_per_cm3": 3.67, "Hall_density_per_atom": 0.473, "Hall_mobility_for_each_nm_of_path_cm2_V_s": 0.941}, "LAK": {"sign": "as of holes", "Hall_density_1e22_per_cm3": 3.99, "Hall_density_per_atom": 0.514, "Hall_mobility_for_each_nm_of_path_cm2_V_s": 0.734}, "HSE06": {"sign": "as of holes", "Hall_density_1e22_per_cm3": 2.37, "Hall_density_per_atom": 0.305, "Hall_mobility_for_each_nm_of_path_cm2_V_s": 1.14}, "r²SCAN with spin–orbit coupling": {"sign": "as of holes", "Hall_density_1e22_per_cm3": 3.3, "Hall_density_per_atom": 0.426, "Hall_mobility_for_each_nm_of_path_cm2_V_s": 0.94}}, "by_band_in_r²SCAN_for_equal_paths": {"about": "The bands near the Fermi level, upwards in energy, but for those with next to no part. Two that a screw axis sticks together on a face of the zone count as one.", "bands": [{"percent_of_the_conductivity": 4.0, "part_of_the_mean_Hall_coefficient_1e-10_m3_C": 0.776}, {"percent_of_the_conductivity": 75.9, "part_of_the_mean_Hall_coefficient_1e-10_m3_C": 3.62}, {"percent_of_the_conductivity": 16.0, "part_of_the_mean_Hall_coefficient_1e-10_m3_C": -1.83}, {"percent_of_the_conductivity": 4.1, "part_of_the_mean_Hall_coefficient_1e-10_m3_C": -0.794}]}, "magnetoresistance": {"about": "The rise of the resistivity in a field, in % and to no finer than 0.001, for equal paths. It depends only on the field times the path. A mean is over fields and currents along x, y and z. These values have no lab check.", "transverse_mean": {"r²SCAN": {"100 T nm": 0.54, "1000 T nm": 22.0}, "PBEsol": {"100 T nm": 0.54, "1000 T nm": 24.0}, "LAK": {"100 T nm": 0.55, "1000 T nm": 20.0}, "HSE06": {"100 T nm": 0.32, "1000 T nm": 14.0}, "r²SCAN with spin–orbit coupling": {"100 T nm": 0.48, "1000 T nm": 22.0}}, "longitudinal_mean": {"r²SCAN": {"100 T nm": 0.13, "1000 T nm": 4.4}, "PBEsol": {"100 T nm": 0.16, "1000 T nm": 5.1}, "LAK": {"100 T nm": 0.12, "1000 T nm": 4.1}, "HSE06": {"100 T nm": 0.079, "1000 T nm": 3.2}, "r²SCAN with spin–orbit coupling": {"100 T nm": 0.11, "1000 T nm": 4.3}}, "in_r²SCAN_at_100_T_nm": {"field along x": {"current along x": 0.19, "current along y": 0.54, "current along z": 0.63}, "field along y": {"current along x": 0.54, "current along y": 0.19, "current along z": 0.63}, "field along z": {"current along x": 0.45, "current along y": 0.45, "current along z": 0.018}}}, "Fermi_surface": {"r²SCAN": {"rho_lambda_1e-16_ohm_m2": {"along a": 20.1, "along c": 19.6, "mean": 20.0}, "mean_speed_1e5_m_s": 4.92, "ballistic_conductance_1e15_S_m2": {"(001)": 0.34, "(100)": 0.375, "(110)": 0.327, "(101)": 0.396, "(111)": 0.359}}, "PBEsol": {"rho_lambda_1e-16_ohm_m2": {"along a": 18.1, "along c": 18.0, "mean": 18.1}, "mean_speed_1e5_m_s": 4.86, "ballistic_conductance_1e15_S_m2": {"(001)": 0.371, "(100)": 0.415, "(110)": 0.363, "(101)": 0.438, "(111)": 0.396}}, "LAK": {"rho_lambda_1e-16_ohm_m2": {"along a": 21.6, "along c": 20.8, "mean": 21.3}, "mean_speed_1e5_m_s": 4.93, "ballistic_conductance_1e15_S_m2": {"(001)": 0.321, "(100)": 0.35, "(110)": 0.303, "(101)": 0.371, "(111)": 0.335}}, "HSE06": {"rho_lambda_1e-16_ohm_m2": {"along a": 24.3, "along c": 21.2, "mean": 23.2}, "mean_speed_1e5_m_s": 6.03, "ballistic_conductance_1e15_S_m2": {"(001)": 0.311, "(100)": 0.315, "(110)": 0.269, "(101)": 0.339, "(111)": 0.305}}, "r²SCAN with spin–orbit coupling": {"rho_lambda_1e-16_ohm_m2": {"along a": 20.3, "along c": 19.7, "mean": 20.1}, "mean_speed_1e5_m_s": 4.87, "ballistic_conductance_1e15_S_m2": {"(001)": 0.339, "(100)": 0.372, "(110)": 0.324, "(101)": 0.393, "(111)": 0.355}}}, "at_0_K": {"Hall_coefficient_1e-10_m3_C": {"r²SCAN": {"equal_mean_free_paths": {"field along a": 1.53, "field along c": 2.19, "mean": 1.75}, "equal_relaxation_times": {"field along a": 1.26, "field along c": 2.94, "mean": 1.82}}}, "largest_change_of_a_component_with_finer_meshes_and_sheets_in_r²SCAN": {"equal_mean_free_paths": {"1e-10_m3_C": 0.006, "percent_of_the_largest_component": 0.3}, "equal_relaxation_times": {"1e-10_m3_C": 0.019, "percent_of_the_largest_component": 0.6}}}, "copper_calculated_likewise": {"Hall_coefficient_at_295_K_1e-10_m3_C": {"with_the_phonons'_scattering": {"r²SCAN": -0.399, "PBEsol": -0.389, "RPBE": -0.477}, "equal_mean_free_paths": {"r²SCAN": -0.357, "PBEsol": -0.358, "LAK": -0.35, "HSE06": -0.375}, "equal_relaxation_times": {"r²SCAN": -0.452, "PBEsol": -0.453, "LAK": -0.444, "HSE06": -0.472}}, "transverse_magnetoresistance_at_100_T_nm_percent": {"r²SCAN": 0.027, "PBEsol": 0.027, "LAK": 0.027, "HSE06": 0.028}}, "structure_in_r²SCAN": {"conventional_cell": {"lengths_A": [4.1485, 4.1485, 8.244], "angles_deg": [90.0, 90.0, 90.0]}, "primitive_vectors_A": [[4.1485, 0.0, 0.0], [0.0, 4.1485, 0.0], [0.0, 0.0, 8.244]], "fractional_sites": [["K", 0.0, 0.0, 0.0], ["Nb", 0.0, 0.5, 0.5], ["Nb", 0.5, 0.0, 0.5], ["Nb", 0.5, 0.5, 0.2416], ["Nb", 0.5, 0.5, 0.7584], ["O", 0.0, 0.0, 0.5], ["O", 0.5, 0.5, 0.0], ["O", 0.0, 0.5, 0.245], ["O", 0.5, 0.0, 0.245], ["O", 0.0, 0.5, 0.755], ["O", 0.5, 0.0, 0.755]]}, "run_times": ["r²SCAN relaxation of the crystal, with a search for lower electronic states, in our DFT code (11 atoms): 84 s on 32 vCPUs (AMD EPYC).", "r²SCAN Fermi sheets at 295 K, with their orbits in a magnetic field, in our DFT code (11 atoms): 184 s on 16 vCPUs (Intel Xeon).", "r²SCAN Fermi sheets at 0 K, with their orbits in a magnetic field, in our DFT code, 2 runs (11 atoms): 14 to 46 s each on 16 vCPUs (AMD EPYC, Intel Xeon).", "PBEsol Fermi sheets at 295 K, with their orbits in a magnetic field, in our DFT code (11 atoms): 38 s on 16 vCPUs (Intel Xeon).", "LAK Fermi sheets at 295 K, with their orbits in a magnetic field, in our DFT code (11 atoms): 71 s on 16 vCPUs (Intel Xeon).", "HSE06 Fermi sheets at 295 K, with their orbits in a magnetic field, in our DFT code (11 atoms): 115 s on 16 vCPUs (Intel Xeon).", "r²SCAN with spin–orbit coupling Fermi sheets at 295 K, with their orbits in a magnetic field, in our DFT code (11 atoms): 77 s on 16 vCPUs (AMD EPYC)."]}